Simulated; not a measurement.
{"formula": "Sr3Co2TaO9", "space_group": "C2", "property": "band gap and magnetic moments under pressure", "method": {"name": "r²SCAN+U (U = 2.3 eV on Co), from cells of slightly less and more volume with the shape and atoms relaxed, at 0 K", "program": "dft", "known_error": "In our tests of r²SCAN on nine mostly stiff crystals without moments, the gap's dE/d ln V was on average 1.0 eV from the measured one and its dE/dP 7 meV per GPa, though a soft crystal's error per GPa can be many times that, and those tests say nothing of a magnet's slopes."}, "notes": ["The slopes leave out spin–orbit coupling, which can change them.", "The remaining notes are on the crystal's structure and ground state.", "In our tests on oxides, the gap in r²SCAN with a U missed measured ones by 0.5 eV on average, and was about as often too wide as too narrow.", "r²SCAN+U can choose the wrong magnetic order, or give one to a crystal that really has none.", "With a U, an order of the d orbitals can distort a crystal far more than it really does."], "caution": "Some of these results are doubtful; see the notes after them.", "values": {"gap_slope_with_pressure_meV_per_GPa": null, "gap_slope_with_log_volume_eV": null, "least_direct_gap_slope_with_log_volume_eV": null, "log_moment_slope_with_log_volume": 0.4, "hydrostatic_bulk_modulus_GPa": 143}, "structure": {"cell": {"a": 9.61, "b": 5.558, "c": 6.805, "beta": 90.55}, "sites": [["Sr", "2a", 0, 0, 0], ["Sr", "4c", 0.1655, 0.5024, 0.3239], ["Co", "4c", 0.1665, 0.5038, 0.8384], ["Ta", "2b", 0, 0.0072, 0.5], ["O", "2a", 0, 0.4853, 0], ["O", "4c", 0.082, 0.7702, 0.6728], ["O", "4c", 0.0845, 0.2717, 0.6658], ["O", "4c", 0.1673, 0.0115, 0.3359], ["O", "4c", 0.2496, 0.2043, 0.9936]], "relaxed_in": "r²SCAN+U (U = 2.3 eV on Co)", "starting_structure": "a calculated one from the Alexandria database"}, "ground_state": {"method": "r²SCAN+U", "program": "dft", "energy_above_hull_meV_per_atom": 34, "band_gap_eV": 0.47, "band_gap_with_spin_orbit_eV": 0.41, "magnetic_order": "antiferromagnetic"}, "notes_on_the_results": {"notes": ["With 2% less and more volume (steps of 0.02 in ln V), and the shape and atoms relaxed, in the same magnetic order, the pressure changes by +3.04 and −2.69 GPa, which is a bulk modulus of 143 GPa. Each 1% of volume changes a by 0.34%, b by 0.35% and c by 0.32%, and the angles too.", "The r²SCAN+U gap changes by +7 meV when squeezed and by +1 meV when stretched. Those make no single slope. The squeezed side alone gives a dE/d ln V of −0.34 eV and the stretched side 0.06, and neither counts as a result.", "The least direct gap changes by +7 meV when squeezed and by +1 meV when stretched. Those make no single slope. The squeezed side alone gives a dE/d ln V of −0.34 eV and the stretched side 0.06, and neither counts as a result.", "The integral of the spin density's size, which is 0.47 μB per atom, changes by −0.80% when squeezed and by +0.80% when stretched, so d ln m/d ln V is 0.40.", "The remaining notes are on the crystal's structure and ground state.", "The crystal's relaxation began in space group P-3m1 with 15 atoms in the primitive cell, and didn't keep that symmetry."]}, "run_times": {"this_property": ["r²SCAN+U relaxation in a fixed cell, 7 runs (30 atoms, 120 k-points, spin-polarised): from 91 s (4 steps) to 2.8 min (7 steps) on 16 vCPUs (AMD EPYC), summing to 14 min.", "r²SCAN+U single point with band energies, 3 runs (30 atoms, 120 k-points, spin-polarised): from 52 s (bands at 34 k-points) to 78 s (bands at 55 k-points) on 16 vCPUs (AMD EPYC), summing to 3.4 min.", "Together these used 4.7 vCPU-hours."]}}